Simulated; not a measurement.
{"formula": "Mg5RhAu2", "space_group": "Pbam", "property": "Bader charges", "method": {"name": "r²SCAN, with Bader's analysis of the density", "program": "our DFT code", "known_error": "In our tests on over 100 crystals, our DFT code's and VASP's mean charges of an element differed by 0.01 e in the median, and by about 0.3 e at most, in perchlorates, where our DFT code's match a calculation with all the electrons."}, "notes": ["A Bader charge is not an oxidation state: in a salt it's usually smaller, and in an alloy it also counts how the atoms share the space.", "Our own script averages the atoms' charges, and gives any maximum of the density on a bond between two like atoms of a non-metal or metalloid to those atoms.", "Electrons between the atoms, as in an electride, count as an atom's unless the density has a maximum there.", "The values leave out spin–orbit coupling."], "values": {"mean_charges_e": {"Mg": 1.54, "Rh": -2.88, "Au": -2.42}, "mean_basin_volumes_Å3": {"Mg": 6.2, "Rh": 36.5, "Au": 35.9}}, "structure": {"cell": {"a": 5.659, "b": 11.142, "c": 4.417}, "sites": [["Mg", "2a", 0, 0, 0], ["Mg", "4g", 0.0976, 0.2661, 0], ["Mg", "4h", 0.174, 0.6063, 0.5], ["Rh", "2c", 0, 0.5, 0], ["Au", "4h", 0.1728, 0.8652, 0.5]], "relaxed_in": "r²SCAN", "starting_structure": "a calculated one from the Alexandria database"}, "ground_state": {"method": "r²SCAN", "program": "our DFT code", "energy_above_hull_meV_per_atom": 26, "magnetic_order": "none"}, "run_times": {"this_property": ["Our DFT code, r²SCAN single point with Bader charges (16 atoms, 336 k-points): 16 s on 16 vCPUs (AMD EPYC)."]}}